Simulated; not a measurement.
{"fragment": "HI", "formula": "HI", "covered_by": "I*, 10 in the cell, or 6.5 a nm²", "face": "TaSi₂(10-12)", "about": "Part of a network of reactions for the thermal atomic layer deposition of TaSi2 on itself. The slab was cut from the crystal at rev-vdW-DF2's lattice (a = 4.800, c = 6.586 Å), and is 7.6 Å thick, with its lowest 52% of atoms held and Si outermost. In rev-vdW-DF2 it had the lowest surface energy of 24 endings of 6 low-index faces that aren't polar, each in its smallest cell, at chemical potentials midway between those of the film's equilibria with its two neighbouring solids. In rev-vdW-DF2's tests of this slab with Cl, CO and an adatom, a finer k-mesh than the energies' moved an energy of adsorption by up to 0.009 eV (0.6%), a wider cell (where the site was the same) by 0.01 eV (0.7%), and more held layers by 0.06 eV (3.8%), where the percentages are of those energies' mean size.", "method": "Plane-wave PAW DFT in our DFT code. rev-vdW-DF2 made the structures and vibrations, from starts that learned potentials proposed, and r²SCAN+rVV10, optB88-vdW and RPBE are single points on those structures. optB88-vdW is close kin to rev-vdW-DF2, so their agreement shows little. RPBE has no dispersion, so it binds large fragments too weakly, to the slab and to each other. A star marks what is adsorbed. Energies are electronic, with no zero-point energy unless they say so. PET-MAD ran with D3 dispersion. The slab is Ta27Si60, with its lowest 45 atoms held, in a cell of 1.53 nm² by 27.5 Å, with a dipole correction. Its k-mesh is 2×2 shifted for structures and 3×3 shifted for energies, which are extrapolated from a Gaussian smearing of 0.2 eV. Each energy had a search for lower electronic states. rev-vdW-DF2's also tested for a magnet, and the other methods have spin only where it found one. In a bond or a structure the slab's atoms are marked (s) and the layer's (l), and z is from the slab's highest atom under the layer alone. Atoms count as bonded within 1.22 times the sum of their covalent radii plus 0.1 Å, and hollows of different stacking aren't told apart. Wavenumbers are with the slab held still, so by the reduced mass the stretch of a bond to one of its atoms is too low, by up to about half where that atom is much the lighter. The layer is held still too, so the stretch of a heavy atom's bond to one of its light atoms can be several times too low. The layer's copies are spectators, and whatever the equation names is added to them. Every structure has that same count, which stay whole on the slab but are arranged anew, and its energy is taken against the layer alone, as its own search arranged it, which needn't be the lowest way. What is added can squeeze the spectators into the rest of a small cell, which can cost more than on a wide face at this coverage. Only a metal atom that is added, bare or in a complex, may bond to spectators, and not if one of its ligands is their like. Any other bond to one counts as another species, and so as another step. Whether such a layer would form, or last at a process's temperature, isn't tested here.", "the_layer_alone_in_rev-vdW-DF2": {"copies_by_their_bonds": {"I to 1 Si and 1 Ta": 5, "I to 1 Si": 4, "I to 1 Ta": 1}, "it_rebuilds_the_face": "It moves atoms of the slab by up to about 0.8 Å."}, "known_errors": ["Against 9 binding energies of H, O and small molecules on Ru, Rh and Ir, derived from measurements, the mean absolute error was 0.33 eV (29% of the mean size) in rev-vdW-DF2, 0.49 (43%) in r²SCAN+rVV10, 0.33 (29%) in optB88-vdW and 0.29 (25%) in RPBE. In rev-vdW-DF2, all of them were too strong. RPBE's error is mostly that of NH₃ and two alkanes, which it binds too weakly or not at all. In rev-vdW-DF2, 7 differences between them of over 0.2 eV (0.61 on average) were 25% off, and 100% had the right sign. So rev-vdW-DF2 missed our pass mark (0.2 eV and 25%, with differences under 50% off and 85% right in sign). Trends between faces are barely tested. No measured case had a halogen, a precursor or a large ligand, or was on Mo or a compound.", "That check is of clean faces. Among spectators only two values were checked, water's binding among O on Ru and CO's barrier to burning among O on Rh (with 0.44 of a layer, against the measured 0.5), and the mean absolute error was 0.18 eV (20% of the mean size) in rev-vdW-DF2, 0.33 (37%) in r²SCAN+rVV10, 0.18 (21%) in optB88-vdW and 0.27 (30%) in RPBE. These are too few for a pass.", "A lower arrangement may exist. A fragment that is no step's reactant has seldom had such a start.", "Of 161 random states and tops on covered faces, a search twice as long from another seed found one lower by over 0.1 eV for 29 (18%), by 1.12 eV at most, and only a higher one for 25. It found one for 1 of the 2 that had none.", "In 14 random cases with no spin in the narrower cells, VASP's r²SCAN+rVV10 gave the saddles' heights over their two ends within 0.008 eV of this program's on average (1.0% of their mean size), and 0.04 eV at worst."], "search": "The learned potential PET-MAD relaxed 56 starts, and then 32 changes to the lowest. Some were set aside, as it bonded to a spectator (9 starts); it broke up (6 starts); two spectators came within bonding distance (4 starts); a spectator rose out of contact with the slab (1 start). Another learned potential relaxed the lowest again. DFT relaxed 5 of the proposed structures.", "reaction": "HI(g) → HI*", "its_energy_eV": {"covered": {"rev-vdW-DF2": -0.29, "r²SCAN+rVV10": -0.34, "optB88-vdW": -0.31, "RPBE": 0.07, "range": "0.41 eV, 162% of their mean size (0.05 eV without RPBE)", "signs": "differ, but only by RPBE's"}, "clean": {"rev-vdW-DF2": -0.33, "r²SCAN+rVV10": -0.33, "optB88-vdW": -0.38, "RPBE": 0.04}}, "rise_from_the_clean_face_eV": {"rev-vdW-DF2": 0.05, "r²SCAN+rVV10": -0.01, "optB88-vdW": 0.07, "RPBE": 0.03, "range": "0.08 eV, of values near zero (0.08 eV without RPBE)", "signs": "too near zero to tell"}, "in_rev-vdW-DF2": {"bonded": "it lies clear of the slab", "bonded_on_the_clean_face": "no bond to the slab", "bonds_to_the_slab_Å": "none, and the nearest contact is 5.20 Å", "own_bonds_Å": {"I1–H2": 1.64}, "bader_charge_e": -0.01, "bader_charges_e": {"I1": 0.06, "H2": -0.07}, "work_function_eV": {"the_layer_alone": 4.92, "with_it": 4.84}, "wavenumbers_cm-1": "15 25 32 186 197 2174", "to_the_nearest_spectators_Å": ["I1–I(l) 3.77", "I1–I(l) 4.16", "I1–I(l) 4.24"], "structure_Å": "I1 0.00 0.00 4.61; H2 -0.17 -1.21 5.70; I(l) 0.12 2.85 2.15; I(l) -1.99 0.52 0.99; I(l) -0.02 -3.16 1.79"}, "doubts": ["Some of these results are doubtful; see the notes after them."], "notes_on_the_results": {"doubts": ["HI*, with the layer, moves an atom of the slab by about 0.88 Å, so it doesn't simply lie on the face as that was cut.", "In rev-vdW-DF2 2 of 5 starts of HI* didn't stay as they were. The lowest of those bonded to a spectator, or changed or pushed off one, 0.02 eV below the given state, which may be short-lived."]}, "run_times": ["a search for a fragment's layers with the learned potential PET-MAD (103 atoms): 1,424 s on 16 vCPUs (AMD EPYC).", "anneals by molecular dynamics, and relaxations with a learned potential, and not DFT (97 atoms): 120 s on one shared H100.", "relaxations with a learned potential, and not DFT, 2 runs (97 to 99 atoms): 1 to 2 s each on one shared H100.", "rev-vdW-DF2 relaxation of a slab in our DFT code, 10 runs (97 to 99 atoms): 98 to 190 s each on 16 vCPUs (AMD EPYC).", "rev-vdW-DF2 single point on a slab in our DFT code, with a search for lower electronic states, 4 runs (97 to 99 atoms): 62 to 494 s each on 16 vCPUs (AMD EPYC).", "a search for a fragment's poses with the learned potential PET-MAD (89 atoms): 207 s on 16 vCPUs (AMD EPYC).", "a search for a fragment's poses among spectators with the learned potential PET-MAD (99 atoms): 335 s on 16 vCPUs (AMD EPYC).", "r²SCAN+rVV10 single point on a slab in our DFT code, with a search for lower electronic states, 2 runs (97 to 99 atoms): 335 to 409 s each on 16 vCPUs (AMD EPYC).", "optB88-vdW single point on a slab in our DFT code, with a search for lower electronic states, 2 runs (97 to 99 atoms): 115 to 143 s each on 16 vCPUs (AMD EPYC).", "RPBE single point on a slab in our DFT code, with a search for lower electronic states, 2 runs (97 to 99 atoms): 93 to 123 s each on 16 vCPUs (AMD EPYC).", "rev-vdW-DF2 force constants of an adsorbate by finite differences in our DFT code (99 atoms): 309 s on 16 vCPUs (AMD EPYC)."]}